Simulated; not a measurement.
{"formula": "Pb2(BO3)Br", "space_group": "P321", "property": "point defect", "of": {"defect": "Pm on Pb's site"}, "method": {"name": "r²SCAN supercell at one k-point, searched from several starting structures in PBEsol, relaxed in VASP, given its energies by single points in our DFT code, corrected for its size, and set against HSE06's band edges, with the 4f electrons of Pm held in the core, as many as Pm³⁺ has", "program": "VASP 6.6.1 for the supercells' structures, with our DFT code for their energies, our DFT code for the band edges and the permittivity, and pydefect 0.10.1 for the correction", "known_error": "This sort of defect wasn't checked systematically, but donors' levels deeper than 0.1 eV were 0.4 eV from measured ones on average, and anion vacancies' 0.6 eV; any level at which the 4f shell of Pm gains or loses an electron is missing, and so is any charge that needs one; formation energies were 0.5 eV off for Schottky and Frenkel pairs, nearly all in halides, and a like calculation of neutral oxygen vacancies was 0.8 eV off. All those tests but the oxygen vacancies' had VASP's energies for the supercells, and not our DFT code's. The cells weren't relaxed again in our DFT code, which would usually change the energies only slightly. A capture's relaxation and emission peak are more sensitive to that."}, "notes": ["Charges from +1 to −1 were calculated, in a supercell of 56 atoms whose images lie 10.0 Å apart. There, at one mean-value k-point, away from Γ, VASP relaxed nine defect structures with PBEsol, and then, with r²SCAN, the best at each charge that the defect held. A relaxation stops, often at its first step in the second functional, once it is predicted to gain under 4 meV more in the first or 8 meV in the second, and that gain is counted. One that runs out of steps may have up to 50 meV left. The size correction (after Kumagai and Oba) uses a static permittivity of 10.9 to 14.5 by axis.", "The 4f electrons of Pm are held in the core, so any band edge, level or trapping that they would bring is left out.", "The remaining notes are on the crystal's structure and ground state.", "The gap in r²SCAN is typically 20 to 30% too narrow, by our tests.", "With spin–orbit coupling a gap in r²SCAN is usually too narrow, so it needn't be nearer the real one than the gap without."], "caution": "Some of these results are doubtful; see the notes after them.", "values": {"host_band_gap_eV": 4.29, "stable_charges": [1, 0, -1], "transition_levels": [{"charges": "+1/0", "above_valence_band_eV": 3.58, "below_conduction_band_eV": 0.71, "kind": "electron localised at the defect"}, {"charges": "0/-1", "above_valence_band_eV": null, "below_conduction_band_eV": null}], "formation_energy_with_fermi_level_at_valence_band_top_eV": {"+1": -1.36, "0": 2.22, "-1": 6.21}, "formation_energy_with_fermi_level_in_mid_gap_eV": 0.78, "growth_for_these_energies": {"favours_the_defect": "most", "chemical_potentials_from_elements_at_0_K_eV": {"Pm": -5.65, "Pb": 0.0}, "in_equilibrium_with": ["elemental Pb", "solid PbBr₂ from the Materials Project", "solid PmBO₃ (structure by analogy)"]}, "unpaired_electrons_outside_4f_shells": {"+1": 0, "0": 1, "-1": 0}, "capture_of_a_carrier": {"charge_before": 0, "captures": "hole", "zero_phonon_line_eV": 3.58, "relaxation_energy_eV": 1.47, "mean_phonon_energy_meV": 27, "huang_rhys_factor": 54.2, "classical_barrier_to_nonradiative_capture_eV": 0.76, "emission_peak_if_radiative_eV": 2.11, "emission_width_at_300_K_eV": 0.68}}, "structure": {"cell": {"a": 4.99, "c": 6.79}, "sites": [["Pb", "2d", "1/3", "2/3", 0.21], ["B", "1a", 0, 0, 0], ["O", "3e", 0.7238, 0, 0], ["Br", "1b", 0, 0, 0.5]], "relaxed_in": "r²SCAN", "starting_structure": "a calculated one from the Open Quantum Materials Database"}, "ground_state": {"method": "r²SCAN", "program": "our DFT code", "energy_above_hull_meV_per_atom": 0, "magnetic_order": "none"}, "notes_on_the_results": {"notes": ["Aligned by the mean electrostatic potential, HSE06's valence-band top lies 0.37 eV below r²SCAN's, and its conduction-band bottom 0.21 eV above r²SCAN's, whose gap is 3.70 eV with the supercell's settings. These values leave out spin–orbit coupling, which narrows the ground state's gap by 0.37 eV. Unless it is said below, a deep level stays put while those edges move, so its depth changes by that edge's shift.", "The formation energies and levels are from single points in our DFT code with r²SCAN, at the same k-point, on the structures that VASP relaxed: the perfect cell's and the defect's at charges of +1, 0 and −1, and also as the trapped electron distorts it. The elements' energies are our DFT code's too, as the chemical potentials are. The structures, the spins, the orbitals that decide which states count and the relaxation that follows a capture are VASP's. So are r²SCAN's own gap and band edges above, and the energy by which the perfect crystal traps a carrier, which therefore compares only roughly with the energies here. Our DFT code holds the 4f electrons of Pm in the core too, with an f projector that was set by agreement with VASP.", "At the level (+1/0) the electron is localised on a single Pb (one with 3 O neighbours). Its energy is taken from the orbital that it fills, in the distorted cell with that orbital empty, since r²SCAN would spread it out, and moves with the conduction-band bottom from r²SCAN to HSE06. The level (0/−1) isn't settled, since if the localised electron comes out too deep, it comes out too near the conduction band. The crossing (+1/−1) doesn't depend on that, and lies 3.79 eV above the valence-band top.", "At a charge of +1, it has 3 O at 2.27 Å and 3 Br at 3.03 Å, where Pb had 3 O at 2.31 Å. At a charge of −1, it has 4 O at 2.24 to 2.61 Å and 3 Br at 3.07 to 3.20 Å, where Pb had 3 O at 2.31 Å, and one Pb atom has moved 1.2 Å off its site. At a charge of 0 the defect has the localised electron. 64% of its orbital is on one Pb. The Pb's 3 bonds to O, of 2.33 to 2.36 Å, lengthen by between 0.05 and 0.78 Å. The Pb moves 0.75 Å relative to those neighbours.", "At a charge of 0 the defect can capture a hole from the valence-band top, which frees 3.58 eV. The atoms then move, by 12.2 amu^½ Å in mass-weighted distance, and give 1.47 eV to phonons, so the emission peaks at 2.11 eV. Of that relaxation, 0.25 eV is the correction for the cell's size, mostly for the ions' polarisation beyond it. The motion and its forces are only those within the cell. By the forces that set off that motion, the phonons' mean energy is 27 meV, and so the Huang–Rhys factor is 54. That makes the band 0.47 eV wide at half its height in the cold, and 0.68 eV at 300 K. The two states' parabolas cross 0.76 eV up, which is the classical barrier to capture without light. Any error in HSE06's gap passes into these energies. Stiff modes rule the phonons' mean energy, so the Huang–Rhys factor is a lower bound. This isn't the light of a transition within Pm's own d or f shells, which wasn't calculated. The hole is taken from its band's edge, though by this method it first traps itself in this crystal, by 0.38 eV, which would lower the zero-phonon line by as much. In our tests in GaN, this method's emission peaks were 0.15 to 0.9 eV too low.", "By this method an electron also traps itself in the perfect crystal, by 0.35 eV, so no more than the rest of its depth binds it to the defect.", "These numbers aren't settled, and are only for information. Counted from the valence-band top, the runs put the level (0/−1) at 3.99 eV.", "Br₂ and O₂ are taken as no richer than at 1000 K and 1 bar, and all else is at 0 K. With the Fermi level less than 1.36 eV above the valence-band top its energy is below zero, so it would form until it had pushed the Fermi level back.", "The charge 0 is stable by only 0.21 eV, which is within this method's error, so it may not be stable at all. Only the nearest neighbours are listed, so longer bonds may be left out. In such a compound of Pb, HSE06's gap may be too wide as well as too narrow, and the levels' depths err with it. The edges' error also passes into the formation energies of charged states, and of those with a shallow or localised carrier."]}, "run_times": {"this_property": ["Our DFT code, r²SCAN single point, 2 runs (7 atoms): 6 s (100 k-points) and 17 s (288 k-points) on 4 vCPUs.", "Our DFT code, HSE06 single point with band energies (7 atoms, 36 k-points, bands at 1 k-point): 14 s on 16 vCPUs (AMD EPYC).", "Our DFT code, r²SCAN single point with band energies (7 atoms, 144 k-points, bands at 4 k-points): 11 s on 4 vCPUs (Intel Xeon).", "Our DFT code, r²SCAN DFPT Γ-point phonons, permittivity and Born charges with their ground state (7 atoms, 100 k-points, further k-points of its own for the field's response): 33 s on 16 vCPUs (Intel Xeon).", "pydefect, finite-size charge corrections, 20 runs: 2 to 4 s each on 4 vCPUs (AMD EPYC), summing to 55 s.", "Our DFT code, r²SCAN single point, 4 runs (56 atoms, 1 k-point): from 19 s to 48 s (both of those: charged cell) on 16 vCPUs (Intel Xeon), summing to 2.3 min.", "Our DFT code, r²SCAN single point (56 atoms, 1 k-point): 18 s on 4 vCPUs (Intel Xeon).", "Our DFT code, r²SCAN single point with band energies (7 atoms, 144 k-points, bands at 18 k-points): 8 s on 4 vCPUs (Intel Xeon).", "Its runs, timed or not, include those on the perfect crystal, and any on an element, but not those behind its hull of competing phases."]}}